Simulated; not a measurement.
{"formula": "Ta2VMn", "space_group": "P4/mmm", "property": "orbital make-up of the electronic states", "method": {"name": "r²SCAN, with Löwdin's projections of the states", "program": "our DFT code", "known_error": "In our tests on 61 crystals, our DFT code and VASP agreed within 0.05 eV on a centre and 1 point on a share nine times in ten, but another choice of orbitals often changes a share by 10 to 60% of itself, and typically moves a centre by 0.1 eV, or by 0.3 for an early metal's d and 0.7 for a metal's p."}, "notes": ["Our DFT code projects the states on free atoms' orbitals, made orthogonal by Löwdin's method, and our own script averages over energy, so counts and shares are approximate.", "A shell's centre is the mean energy of the middle 80% of its filled states, over all its element's atoms, and its marks are the means around their 10% and 90% points. Its count includes its share of the bonds, so a formally empty shell has one too.", "Energies are from the Fermi level, and states are counted down to −12 eV, or −17 for Ta 5d and V 3d. A shell may have gaps between its marks, so its centre is a mean and needn't be a level. Weight in a distant band can pull a mark far out, and the centre too.", "Densities of states are of both spins, and are converged to about 5%, except beside narrow peaks and in dips. Those at the Fermi level are averaged over about 0.1 eV, so beside a steep edge they take in its tail.", "The rest of the states lies in shells that aren't named, such as most elements' outer s, or in no orbital, as between the atoms. Most metals' empty p shells aren't projected on, so their neighbours' counts and shares take in part of that weight.", "These states are calculated without spin–orbit coupling, which would split Ta 5d.", "The remaining notes are on the crystal's structure and ground state.", "r²SCAN can give a metal moments that are too large, or that the real one lacks, and can choose the wrong order."], "values": {"filled_shells": {"Ta 5d": {"electrons_per_atom": 4.1, "centre_eV": -2.2, "lower_mark_eV": -4.0, "upper_mark_eV": -0.6}, "V 3d": {"electrons_per_atom": 4.0, "centre_eV": -1.48, "lower_mark_eV": -3.5, "upper_mark_eV": -0.3}, "Mn 3d": {"electrons_per_atom": 5.9, "centre_eV": -1.58, "lower_mark_eV": -3.2, "upper_mark_eV": -0.6}}, "states_at_the_fermi_level_per_eV_per_atom": 0.99, "mean_states_per_eV_per_atom_in_ranges_from_the_fermi_level": {"−1.5 to 0 eV": 1.46, "−0.3 to 0 eV": 1.03, "0 to 0.3 eV": 0.71, "0 to 1.5 eV": 0.63}, "shares_at_the_fermi_level_percent": {"V 3d": 39, "Ta 5d": 32, "Mn 3d": 15, "the rest": 15}, "states_at_the_fermi_level_per_eV_per_atom_of_its_element": {"Ta 5d": 0.62, "V 3d": 1.52, "Mn 3d": 0.6}}, "structure": {"cell": {"a": 4.378, "c": 3.113}, "sites": [["Ta", "2e", 0, 0.5, 0.5], ["V", "1a", 0, 0, 0], ["Mn", "1c", 0.5, 0.5, 0]], "relaxed_in": "r²SCAN", "starting_structure": "a calculated one from the Alexandria database"}, "ground_state": {"method": "r²SCAN", "program": "our DFT code", "energy_above_hull_meV_per_atom": 106, "magnetic_order": "antiferromagnetic"}, "notes_on_the_results": {"notes": ["Within 1.5 eV of the Fermi level the density of states, per eV and atom and averaged over about 0.1 eV, is highest (1.85) at −1.25 eV. It stays above half of that from −2.12 to +0.03 eV, which reaches beyond those 1.5 eV. Within 1.5 eV of the Fermi level it is lowest (0.35) at +0.95 eV."]}, "run_times": {"this_property": ["Our DFT code, r²SCAN single point with density of states (8 atoms, 384 k-points, 2,475-point k-mesh for the density of states, spin-polarised): 19 s on 16 vCPUs (Intel Xeon)."]}}